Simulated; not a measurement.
{"formula": "K2LiAlH6", "space_group": "R-3m", "property": "surface energy and band edges", "of": {"face": "(0 1 -1 5)", "terminations": ["Li (out of LiH2), with 2 H at 0.44 Å beneath it as cut", "2 H (out of LiH2), with Al at 0.13 Å beneath it as cut"]}, "method": {"name": "r²SCAN on a slab", "program": "dft"}, "notes": ["The cut shares one plane's atoms unevenly between the two sides, and a face that ends in a whole plane can have very different values.", "The cut breaks 26.7 K–H (2.79 to 2.88 Å), 5.9 Li–H (2.02 Å) and 1.5 Al–H (1.77 Å) bonds per nm², for the two new faces together.", "The slab's two sides differ, so its energy and stress are their means, and any pair of numbers is in the order of the terminations.", "The slab is bare and stoichiometric. A learned potential (PET-OMat) chose its cut.", "The remaining notes are on the crystal's structure and ground state.", "The gap in r²SCAN is typically 20 to 30% too narrow, by our tests."], "caution": "Some of these results are doubtful; see the notes after them.", "values": {"mean_surface_energy_J_per_m2": null, "ionisation_energy_eV": null, "electron_affinity_eV": null}, "structure": {"cell": {"a": 5.564, "c": 27.142}, "sites": [["K", "6c", 0, 0, 0.127], ["K", "6c", 0, 0, 0.2863], ["Li", "6c", 0, 0, 0.4075], ["Al", "3a", 0, 0, 0], ["Al", "3b", 0, 0, 0.5], ["H", "18h", 0.1445, 0.8555, 0.4608], ["H", "18h", 0.1512, 0.8488, 0.0372]], "relaxed_in": "r²SCAN", "starting_structure": "a calculated one from the Materials Project", "slab": {"atoms": 100, "thickness_A": 18.0, "surface_cell": {"a": 5.56, "b": 12.41, "gamma": 77.0}}}, "ground_state": {"method": "r²SCAN", "program": "dft", "energy_above_hull_meV_per_atom": 0, "magnetic_order": "none"}, "notes_on_the_results": {"notes": ["As cut, the slab has an electric field inside, from a polar cut or from charge that passes between its sides, and it wasn't relaxed. Another termination of this face needn't have one. Such a field tilts a slab's levels, and makes its energy depend on its thickness. So its figures are unreliable, and none is given as a value."], "on_the_method": {"known_error": "None applies, since it gives no value."}}, "run_times": {"this_property": ["The learned potential PET-OMat, first guess at the structure, which DFT may not use (20 atoms): 13 s on 4 vCPUs (AMD EPYC).", "The learned potential PET-OMat, screening and relaxations of candidate slabs, 5 runs: from 2.4 min (at most 200 atoms, 1 face) to 8.2 min (at most 128 atoms, 13 faces) on 16 vCPUs, summing to 21 min.", "r²SCAN relaxation in a fixed cell, 2 runs (6 k-points, cell with vacuum): 10 s (60 atoms, 4 steps) and 27 s (80 atoms, 5 steps) on 16 vCPUs (AMD EPYC).", "r²SCAN single point (60 atoms, 12 k-points, cell with vacuum): 16 s on 16 vCPUs (AMD EPYC).", "r²SCAN single point, 2 runs: 12 s (20 atoms, 72 k-points) and 25 s (40 atoms, 36 k-points) on 4 vCPUs (Intel Xeon 6975P-C).", "r²SCAN single point (80 atoms, 12 k-points, cell with vacuum): 4 s on one H100 GPU.", "r²SCAN relaxation in a fixed cell, 2 runs (6 k-points, cell with vacuum): 19 s (100 atoms, 3 steps) and 39 s (120 atoms, 4 steps) on 16 vCPUs (AMD EPYC).", "r²SCAN single point, 15 runs: from 8 s (60 atoms, 6 k-points, cell with vacuum) to 2.7 min (100 atoms, 60 k-points, cell with vacuum) on 16 vCPUs (AMD EPYC), summing to 15 min.", "r²SCAN single point, 2 runs (20 atoms): 8 s (56 k-points) and 15 s (96 k-points) on 4 vCPUs (AMD EPYC).", "r²SCAN single point with band energies, 2 runs (12 k-points, bands at 18 k-points, cell with vacuum): 48 s (100 atoms) and 54 s (120 atoms) on 16 vCPUs (AMD EPYC).", "r²SCAN single point with band energies, 2 runs (20 atoms, bands at 1 k-point): 5 s (25 k-points) and 5 s (32 k-points) on 4 vCPUs (AMD EPYC).", "HSE06 single point with band energies (20 atoms, 25 k-points, bands at 1 k-point): 10 s on 16 vCPUs (AMD EPYC).", "HSE06 single point, 2 runs (6 k-points, cell with vacuum): 41 s (60 atoms) and 85 s (80 atoms) on 16 vCPUs (AMD EPYC).", "Together these used 11 vCPU-hours and 4 s of an H100.", "These runs were for 6 cuts of its faces together."]}}